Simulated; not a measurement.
{"formula": "ZnFe(CO3)2", "space_group": "P-1", "property": "effective masses", "method": {"name": "r²SCAN+U without spin–orbit coupling or phonons, as the bare bands' conductivity masses, averaged over each edge's carriers at 300 K", "program": "The DFT code and BoltzTraP2 26.3.1"}, "notes": ["A carrier's mass is the harmonic mean over directions.", "The distance to the next band is the least at one k-point, among the states within 0.1 eV of the edge.", "The moments are held in their order, which a real crystal may have lost at 300 K. Another order, even of nearly the same energy, can halve or double a heavy mass.", "Values are capped at 50 mₑ. A heavier mass is only rough, and the interpolation's noise can make it far too light.", "These masses can depend strongly on the U, and with the same U two codes differed by a quarter in one of our tests. Real carriers in such a crystal may hop as small polarons, which are left out.", "The remaining notes are on the crystal's structure and ground state.", "The crystal's structure is within 0.1 Å of space group R-3.", "In our tests on oxides, the gap in r²SCAN with a U missed measured ones by 0.5 eV on average, and was about as often too wide as too narrow.", "r²SCAN+U can choose the wrong magnetic order, or give one to a crystal that really has none.", "With a U, an order of the d orbitals can distort a crystal far more than it really does."], "caution": "Some of these results are doubtful; see the notes after them.", "structure": {"cell": {"a": 4.652, "b": 4.683, "c": 5.722, "alpha": 90.5, "beta": 113.71, "gamma": 119.7}, "sites": [["Zn", "1a", 0, 0, 0], ["Fe", "1g", 0, 0.5, 0.5], ["C", "2i", 0.4957, 0.7489, 0.245], ["O", "2i", 0.2233, 0.474, 0.2472], ["O", "2i", 0.2267, 0.2481, 0.7546], ["O", "2i", 0.4904, 0.0206, 0.2451]], "relaxed_in": "r²SCAN+U (U = 2.5 eV on Fe)", "starting_structure": "a calculated one, made by putting other elements into a structure from the Materials Project or the Crystallography Open Database and relaxing it with the learned potential PET-OMat"}, "values": {"electron_mass_mₑ": 5.3, "electron_masses_by_direction_mₑ": {"at 13° from the normal to the ac plane": 3.4, "at 11° from [10−1]": 6.2, "at 19° from [1−11]": 8.9}, "electron_density_of_states_mass_mₑ": 4.8, "effective_density_of_conduction_states_at_300_K_per_cm3": 2.6e+20, "distance_to_the_next_conduction_band_of_its_spin_eV": 0.14, "hole_mass_mₑ": 43, "hole_masses_by_direction_mₑ": {"at 12° from the normal to the bc plane": 24, "at 6° from [011]": 41, "at 13° from [01−1]": "over 50"}, "hole_density_of_states_mass_mₑ": 19, "effective_density_of_valence_states_at_300_K_per_cm3": 2.1e+21, "distance_to_the_next_valence_band_of_its_spin_eV": 0.84}, "ground_state": {"method": "r²SCAN+U", "program": "dft", "energy_above_hull_meV_per_atom": 0, "magnetic_order": "antiferromagnetic"}, "notes_on_the_results": {"notes": ["Holes: 24.1 mₑ at 12° from the normal to the bc plane, 41.1 at 6° from [011] and 230 at 13° from [01−1], with a harmonic mean of 42.7. Their density-of-states mass, with all bands and valleys, is 19.0 mₑ. At the edge's own wavevector, the next band of its spin lies 0.92 eV lower. Among the states within 0.1 eV of the edge, that vertical distance falls to about 0.84 eV.", "The magnetic cell is twice as large as the crystal's primitive cell. That folds the bands, so the next band can be the same one, brought from another wavevector.", "The remaining notes are on the crystal's structure and ground state.", "The crystal's relaxation began in space group R-3 with 10 atoms in the primitive cell, and didn't keep that symmetry."], "on_the_method": {"known_error": "We have no test on magnets or on bands as narrow as its electrons' and holes', whose masses depend strongly on the functional and the U, and whose real carriers often hop as small polarons."}}, "run_times": {"this_property": ["r²SCAN+U single point with band energies, 6 runs (20 atoms, 216 k-points, spin-polarised): from 29 s (bands at 21 k-points) to 71 s (bands at 320 k-points) on 16 vCPUs (AMD EPYC), summing to 4.2 min.", "BoltzTraP2, band interpolation and Boltzmann transport (20 atoms, 8 bands, 375 irreducible k-points): 10 s on 4 vCPUs (AMD EPYC).", "Together these used 68 vCPU-minutes."]}}